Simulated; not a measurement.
{"formula": "TlScVCl6", "space_group": "P-31c", "property": "Bader charges", "method": {"name": "r²SCAN+U+rVV10 (U = 1 eV on V), with Bader's analysis of the density", "program": "our DFT code", "known_error": "In our tests on over 100 crystals, our DFT code's and VASP's mean charges of an element differed by 0.01 e in the median, and by about 0.3 e at most, in perchlorates, where our DFT code's match a calculation with all the electrons."}, "notes": ["A Bader charge is not an oxidation state: in a salt it's usually smaller, and in an alloy it also counts how the atoms share the space.", "Our own script averages the atoms' charges, and gives any maximum of the density on a bond between two like atoms of a non-metal or metalloid to those atoms.", "The values leave out spin–orbit coupling.", "The remaining notes are on the crystal's structure and ground state.", "In our tests on five chlorides and bromides, the gap in r²SCAN with a U was up to 1.5 eV too narrow.", "r²SCAN+U+rVV10 can choose the wrong magnetic order, or give one to a crystal that really has none."], "caution": "The crystal's structure or ground state is in some doubt; see the notes after the results.", "values": {"mean_charges_e": {"Tl": 0.8, "Sc": 2.02, "V": 1.45, "Cl": -0.71}, "mean_basin_volumes_Å3": {"Tl": 32.9, "Sc": 9.6, "V": 11.3, "Cl": 31.2}}, "structure": {"cell": {"a": 6.426, "c": 14.035}, "sites": [["Tl", "2b", 0, 0, 0], ["Sc", "2c", "1/3", "2/3", 0.25], ["V", "2d", "2/3", "1/3", 0.25], ["Cl", "12i", 0, 0.367, 0.6483]], "relaxed_in": "r²SCAN+U+rVV10 (U = 1 eV on V)", "starting_structure": "a calculated one from the Alexandria database"}, "ground_state": {"method": "r²SCAN+U+rVV10", "program": "our DFT code", "energy_above_hull_meV_per_atom": 23, "magnetic_order": "antiferromagnetic", "kind_of_order_is_decided_in_this_method": false}, "notes_on_the_results": {"notes": ["The basins leave out 4% of the cell, where the density is under 0.001 electrons per bohr³.", "The remaining notes are on the crystal's structure and ground state.", "The magnetic order is undecided, since the lowest states are too close to rank with confidence.", "The gap depends on the order: in r²SCAN+U+rVV10 and on the same k-points, another state, with a net moment of 3.0 μB per formula unit, has a gap that is 0.09 eV narrower."]}, "run_times": {"this_property": ["Our DFT code, r²SCAN+U+rVV10 single point with Bader charges (18 atoms, 108 k-points, spin-polarised): 24 s on 16 vCPUs (AMD EPYC)."]}}